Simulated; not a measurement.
{"formula": "Cd2ZnTeO6", "space_group": "R3", "property": "relaxed structure and formation energy", "method": {"name": "r²SCAN", "program": "dft", "known_error": "On oxides and halides in our tests, it missed measured formation enthalpies by 0.07 eV per atom and volumes by 1% on average. Its competing phases and elements may have used any of our builds. Put on one zero, their energies agreed within 0.13 meV per atom in nine of ten, but about one magnetic run in fifty ended in another state."}, "notes": ["A learned potential took the relaxation's first steps, and DFT finished it. No distortion of lower symmetry was looked for, except any that an order of spins or orbitals brings, so the crystal may be unstable against one.", "The values with spin–orbit coupling rest on a further run, with no atom moved. All the others leave it out.", "The hull is built from a list of measured and predicted phases of these elements, in the same method. Most of those were relaxed by a learned potential and then loosely by DFT, which in a few left the potential's cell as it was.", "A label such as Cd1 counts that element's sites, in the structure's order.", "The formation energy is relative to hcp Cd, hcp Zn, trigonal Te and O₂ molecules.", "Our list of phases has no other structure of this formula, so none was compared.", "The gap of an oxide of Zn, Cd, In or tetravalent Sn in r²SCAN is often half the real one."], "structure": {"cell": {"a": 5.463, "c": 13.678}, "sites": [["Cd", "3a", 0, 0, 0], ["Cd", "3a", 0, 0, 0.497], ["Zn", "3a", 0, 0, 0.2352], ["Te", "3a", 0, 0, 0.7282], ["O", "9b", 0.0102, 0.4049, 0.4706], ["O", "9b", 0.0775, 0.7172, 0.3086]], "relaxed_in": "r²SCAN", "before_relaxation": {"source": "a calculated one from the Alexandria database", "space_group": "R3", "cell": {"a": 5.543, "c": 13.996}, "sites": [["Cd", "3a", 0, 0, 0], ["Cd", "3a", 0, 0, 0.4943], ["Zn", "3a", 0, 0, 0.2328], ["Te", "3a", 0, 0, 0.7226], ["O", "9b", 0.0094, 0.4028, 0.4639], ["O", "9b", 0.076, 0.7135, 0.3025]]}}, "values": {"formation_energy_eV_per_atom": -1.334, "energy_above_hull_meV_per_atom": 41, "cohesive_energy_eV_per_atom": 3.63, "band_gap_eV": 1.58, "gap_is_direct": false, "least_direct_gap_eV": 1.6, "density_g_per_cm3": 7.24, "volume_Å3_per_atom": 11.78, "magnetic_order": "none", "formation_energy_with_spin_orbit_eV_per_atom": -1.325, "band_gap_with_spin_orbit_eV": 1.58, "least_direct_gap_with_spin_orbit_eV": 1.59, "dimensions_of_bonding": 3, "is_polar": true, "nearest_neighbours_Å": {"Te–O": 1.93, "Zn–O": 2.06, "Cd–O": 2.2}, "neighbours": {"Cd1": "6 O (3 at 2.20 and 3 at 2.54 Å)", "Cd2": "6 O (3 at 2.21 and 3 at 2.52 Å)", "Zn": "6 O (3 at 2.06 and 3 at 2.18 Å) [ZnO₆ octahedron, angles 86 to 98°]", "Te": "6 O (3 at 1.93 and 3 at 1.95 Å) [TeO₆ octahedron, angles 87 to 94°]", "O1": "1 Te at 1.93 Å, 1 Zn at 2.18 Å and 2 Cd at 2.21 and 2.54 Å", "O2": "1 Te at 1.95 Å, 1 Zn at 2.06 Å and 2 Cd at 2.20 and 2.52 Å"}, "shortest_distances_of_other_pairs_Å": {"Cd–Zn": 3.22, "Cd–Cd": 3.87}, "lowest_mixture_of_other_formulas": [{"formula": "Cd3Zn3Te2O12", "space_group": "Ia-3d", "share_of_atoms": 0.667, "formation_energy_eV_per_atom": -1.405, "structure_is_from": "the Materials Project"}, {"formula": "Cd3TeO6", "space_group": "R-3", "share_of_atoms": 0.333, "formation_energy_eV_per_atom": -1.315, "structure_is_from": "OQMD"}], "energy_above_that_mixture_meV_per_atom": 41}, "notes_on_the_results": {"notes": ["Through its 6 O, Cd1 shares a face with 1 Zn, edges with 3 Te, and corners with 6 Cd (Cd–O–Cd 109 to 112°) and 3 Zn. Through its 6 O, Cd2 shares a face with 1 Te, edges with 3 Zn, and corners with 6 Cd (Cd–O–Cd 109 to 112°) and 3 Te. Through its 6 O, Zn shares a face with 1 Cd, edges with 3 Cd, and corners with 3 Cd and 6 Te. Through its 6 O, Te shares a face with 1 Cd, edges with 3 Cd, and corners with 3 Cd and 6 Zn.", "No moments survive from a start with parallel spins.", "The band gap is indirect, from a point near k = (0, 0, 0.2) to Γ. At their nearest, the two edges' k-points lie 0.09 Å⁻¹ apart. The least direct gap lies at Γ. Here k is in the reciprocal axes of the conventional cell."]}, "run_times": {"relaxation_and_ground_state": ["The learned potential PET-MAD, first guess at the structure, which DFT may not use (10 atoms): 12 s on 4 vCPUs (AMD EPYC).", "r²SCAN single point, 3 runs (10 atoms): from 7 s (4×4×4 k-mesh) to 21 s (7×7×7 k-mesh) on 4 vCPUs (Intel Xeon), summing to 41 s.", "r²SCAN relaxation (10 atoms, 98 k-points, 6 steps): 15 s on 4 vCPUs (Intel Xeon).", "r²SCAN single point with band energies, 3 runs (10 atoms, 98 k-points): from 7 s (bands at 7 k-points) to 19 s (bands at 89 k-points) on 4 vCPUs (Intel Xeon), summing to 38 s.", "r²SCAN+SOC single point with band energies (10 atoms, 4×4×4 k-mesh, bands at 9 k-points): 18 s on 4 vCPUs (Intel Xeon).", "Together these used 8.3 vCPU-minutes."]}}